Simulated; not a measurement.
{"formula": "Ta2Mn3Fe", "space_group": "P6_3/mmc", "property": "magnetic ground state among collinear orders", "method": {"name": "r²SCAN", "program": "dft", "known_error": "On metals of V to Ni other than oxides and halides in our tests, it told rightly whether a magnet has a net moment or is an antiferromagnet in 82 of 96, made strong magnets' net moments 14% too large on average, and gave moments to 13 of 22 that have no magnetic order. Its competing phases and elements may have used any of our builds. Put on one zero, their energies agreed within 0.13 meV per atom in nine of ten, but about one magnetic run in fifty ended in another state."}, "notes": ["The moments are spins alone, and a site's is that within a sphere whose radius is about 0.4 of its atom's shortest bond.", "The values with spin–orbit coupling rest on a further run, with no atom moved and the spins started along c. All the others leave it out.", "r²SCAN puts the magnetic metals Cr, Fe and Co too low in energy beside many of their compounds, so one that has been made can seem unstable, most of all where that element is among its competing phases.", "Plain r²SCAN's moments in the antiferromagnetic metals that we tested were about right where the measured ones are large, but 1 to 2 μB too high where those are about 2 μB or less. Plain r²SCAN also gives moments, small or large, to many metals that have no magnetic order."], "caution": "Some of these results are doubtful; see the notes after them.", "values": {"magnetic_order": "antiferromagnetic", "kind_of_order_is_decided_in_this_method": true, "net_moment_μB_per_formula_unit": 0.0, "site_moments_μB": {"Ta": [0.2, -0.2], "Mn": [2.25, -2.25, 2.23, -2.23], "Fe": [2.06, -2.06]}, "with_spin_orbit": {"sizes_of_spin_moments_μB": {"Ta": 0.2, "Mn": 2.24, "Fe": 2.05}}, "without_it_on_the_same_k_points": {"sizes_of_spin_moments_μB": {"Ta": 0.2, "Mn": 2.24, "Fe": 2.07}}, "list_of_orders": [{"order": "the ground state's order (spins opposed in none of the Fe–Mn pairs at 2.42 Å, 1/3 of the Mn–Mn pairs at 2.46 Å and 2/3 at 4.26 Å)", "energy_meV_per_magnetic_atom": -35}, {"order": "parallel spins on Mn and Fe with Ta opposed", "energy_meV_per_magnetic_atom": 0}, {"order": "spins opposed in 1/6 of the Fe–Mn pairs at 2.42 Å, 1/3 of the Mn–Mn pairs at 2.46 Å and 1/3 at 4.26 Å", "energy_meV_per_magnetic_atom": 12.6}, {"order": "Fe opposed to Mn (spins opposed in all of the Fe–Mn pairs at 2.42 Å, none of the Mn–Mn pairs at 2.46 Å and none at 4.26 Å)", "energy_meV_per_magnetic_atom": 94}]}, "structure": {"cell": {"a": 4.877, "c": 7.911}, "sites": [["Ta", "4f", "1/3", "2/3", 0.0657], ["Mn", "6h", 0.8305, 0.661, 0.25], ["Fe", "2a", 0, 0, 0]], "relaxed_in": "r²SCAN", "starting_structure": "a guess, made by putting other elements into another crystal's structure, and relaxing or resizing it with learned potentials"}, "ground_state": {"method": "r²SCAN", "program": "dft", "energy_above_hull_meV_per_atom": 24}, "notes_on_the_results": {"notes": ["By their coarse meshes of k-points, the list's energies can be several meV off.", "Spins are opposed in 2/3 of the Mn–Mn pairs at 2.40 Å and in none of the Fe–Mn pairs at 2.44 Å.", "This is the lowest state found from 32 collinear starts. The list's distances and energies, per Mn or Fe atom, are from rougher runs with fewer k-points, on the structure relaxed from parallel spins. With the two compared states relaxed and with the full k-points, this state lies 56 meV per Mn or Fe atom below the state whose large Mn and Fe spins are parallel. The list leaves out further states, from +12.6 up.", "By our own fit to the orders' energies, the couplings compete. So a non-collinear order, which this search leaves out, may be lower.", "In its magnetic order, a distortion strains the crystal by up to 1.1% and shifts atoms by up to 0.04 Å, which is averaged out in the structure that is given."]}}